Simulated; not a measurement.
{"material": "R-3m Pt₃Te₄(0001) on Pm-3m TaIr₃(111)", "family": "joints between two conductors", "design": {"substrate": "TaIr3", "film": "Pt3Te4", "fit": 1}, "method": "One abrupt interface between two stoichiometric slabs in vacuum, at 0 K, with the film strained to the substrate. Indices are on the axes of each space group's standard setting. Each crystal was relaxed beforehand in r²SCAN+rVV10 in VASP. The learned potential PET-MAD ranked its faces and endings, and with D3 chose the arrangement, and but for magnetic metals and some other magnets set the film's thinning and inner displacements and each slab's far face, which DFT holds as they are. r²SCAN+rVV10 in our DFT code (PAW, 480 eV, dipole correction) relaxed up to 6 Å on each side of the interface, and the same atoms of each slab alone, for up to three pairs of endings. The values are those of the pair with the highest work of separation less the cost of its two cuts, which is the potential's less what the bare slabs gain in DFT.", "check_against_measurements": {"summary": "The works were compared with published values for 30 pairs. The 6 pairs of solid elements, whose values rest on estimated surface energies, were 0.27 J/m² off (root mean square), but the 24 of a metal on a carbide, nitride or boride, mostly measured as liquid drops and then raised by 28% (the median by which the solid metals' calculated surface energies exceed their liquids' measured surface tensions), were 1.3 J/m² too high on average, and their differences hardly beat predicting none (1.15 against 1.26 J/m²). The work functions of 41 faces, nearly all of elements, were 0.31 eV off, and 0.11 eV too low on average. Works between other compounds, and the distance, are unchecked. About a fifth of the library was added after this comparison: most of its magnets, ordered alloys and semimetals, every crystal of over 24 atoms, and those with Pr, Nd or a noble gas.", "properties": {"work of separation": {"bar": "missed, with an error in a change of 1.18 J/m², against a bar of 0.45 and 1.44 for predicting no change", "least_change_taken_as_resolved": "1.45 J/m²"}, "contact potential": {"bar": "missed, with an error in a change of 0.41 eV, against a bar of 0.30 and 0.82 for predicting no change", "least_change_taken_as_resolved": "0.45 eV"}}}, "warnings": ["Nothing tests how far the two crystals would react in time, or whether this interface could be grown. Other faces, endings or oxygen contents can give very different values."], "substrate": {"formula": "TaIr3", "space_group": "Pm-3m", "lattice_lengths_A": [3.886, 3.886, 3.886], "face": "(111)", "cells_in_the_ending": 1, "outer_planes_before_relaxing": "TaIr₃, TaIr₃ at 2.2 Å", "on_the_relaxed_bare_face": "each element's outermost atom lies at a depth of 0.0 Å for Ir and 0.0 Å for Ta", "bare_work_function_eV": 5.44}, "film": {"formula": "Pt3Te4", "space_group": "R-3m", "lattice_lengths_A": [3.997, 3.997, 36.232], "face": "(0001)", "cells_in_the_ending": 1, "outer_planes_before_relaxing": "Te, Pt at 1.2 Å, Pt at 2.7 Å", "on_the_relaxed_bare_face": "each element's outermost atom lies at a depth of 0.0 Å for Te and 1.1 Å for Pt", "note": "The lattice lengths are the unstrained crystal's, and the bare levels the strained film's.", "bare_work_function_eV": 4.84}, "fit": "7 cells of Pt₃Te₄(0001) on 4 of TaIr₃(111), with [5-4-10] along [10-1], in 104.6 Å² and 145 atoms; the film is strained by +3.9% and +3.9% in the plane and −5.0% along its normal", "values": {"work_of_separation_J_per_m2": 2.09, "shortest_distance_across_A": 2.57, "contact_potential_eV": -0.6}, "standard_errors": {}, "definitions": {"work_of_separation_J_per_m2": "The energy to part the interface into two relaxed slabs, with the film still strained.", "shortest_distance_across_A": "The shortest distance between an atom of the substrate and one of the film.", "contact_potential_eV": "The film's work function less the substrate's, on the bare faces that join."}, "search": ["the learned potential PET-MAD, with D3's dispersion, relaxed 32 placings of 2 pairs of endings, and has a work of separation of 2.16 J/m² for this one", "TaIr₃ ends, before relaxing and in one cell of its face, in TaIr₃, TaIr₃ at 2.2 Å", "Pt₃Te₄ ends, before relaxing and in one cell of its face, in Te, Pt at 1.2 Å, Pt at 2.7 Å"], "other_endings": ["in the same DFT with Pt₃Te₄ ending in Te, Pt at 1.4 Å, Te at 2.8 Å, which ranks 0.14 J/m² behind: contact potential −0.71 eV and work of separation 1.95 J/m², with a bare work function of 4.73 eV for Pt₃Te₄ and Te–Ir nearest across (its joined cell's furthest atom, of Te, moved 0.31 Å)"], "bonding": "shortest distance across 2.57 Å (Te–Ir, the film's atom first); contacts within 1.17 times their covalent radii and 0.7 Å of both atoms' shortest: Te–Ir 11.5 per nm² at 2.57–3.14 Å, Te–Ta 2.9 per nm² at 2.81–2.82 Å", "structure": {"cell_A": [[10.991, 0.0, 0.0], [-5.496, 9.519, 0.0], [0.0, 0.0, 35.84]], "symbols": "Ta Ir Ir Ir Ta Ir Ir Ir Ta Ir Ir Ir Ta Ir Ir Ir Ta Ir Ir Ir Ta Ir Ir Ir Ta Ir Ir Ir Ta Ir Ir Ir Ta Ir Ir Ir Ta Ir Ir Ir Ta Ir Ir Ir Ta Ir Ir Ir Ta Ir Ir Ir Ta Ir Ir Ir Ta Ir Ir Ir Ta Ir Ir Ir Ta Ir Ir Ir Ta Ir Ir Ir Ta Ir Ir Ir Ta Ir Ir Ir Ta Ir Ir Ir Ta Ir Ir Ir Ta Ir Ir Ir Ta Ir Ir Ir Te Pt Te Te Pt Pt Te Te Pt Te Te Pt Pt Te Te Pt Te Te Pt Pt Te Te Pt Te Te Pt Pt Te Te Pt Te Te Pt Pt Te Te Pt Te Te Pt Pt Te Te Pt Te Te Pt Pt Te", "substrate_atoms": 96, "positions_from_the_learned_potential_A": [[2.75, 1.58, 6.72], [-1.36, 3.95, 6.69], [0.0, 1.61, 6.68], [1.36, 3.95, 6.69], [-0.0, 3.17, 8.81], [4.12, 0.79, 8.88], [2.75, 3.17, 8.88], [1.37, 0.79, 8.89], [2.75, 4.76, 11.13], [1.37, 2.38, 11.13], [0.0, 4.76, 11.13], [4.12, 2.38, 11.13], [2.75, 1.59, 13.32], [-1.38, 3.96, 13.37], [-0.0, 1.58, 13.37], [1.37, 3.97, 13.37], [0.0, 3.16, 15.67], [4.12, 0.8, 15.6], [2.74, 3.18, 15.62], [1.37, 0.79, 15.62], [5.49, 9.47, 17.79], [1.36, 2.38, 17.82], [0.01, 4.79, 17.81], [4.09, 2.37, 17.81], [0.0, 6.34, 6.72], [-4.1, 8.71, 6.69], [-2.75, 6.37, 6.68], [-1.39, 8.71, 6.69], [-2.75, 7.93, 8.81], [1.37, 5.55, 8.88], [0.0, 7.93, 8.88], [-1.37, 5.55, 8.89], [-0.0, 9.52, 11.13], [-1.37, 7.14, 11.13], [-2.75, 9.52, 11.13], [1.37, 7.14, 11.13], [-0.0, 6.35, 13.32], [-4.12, 8.73, 13.37], [-2.75, 6.34, 13.37], [-1.37, 8.72, 13.37], [-2.75, 7.93, 15.67], [1.38, 5.55, 15.62], [-0.0, 7.94, 15.62], [-1.36, 5.55, 15.6], [-2.7, 4.78, 17.79], [-1.37, 7.15, 17.83], [-2.76, 9.51, 17.83], [1.38, 7.15, 17.82], [8.24, 1.58, 6.72], [4.14, 3.95, 6.69], [5.5, 1.61, 6.68], [6.85, 3.95, 6.69], [5.49, 3.17, 8.81], [9.62, 0.79, 8.88], [8.24, 3.17, 8.88], [6.87, 0.79, 8.89], [8.24, 4.76, 11.13], [6.87, 2.38, 11.13], [5.5, 4.76, 11.13], [-1.37, 2.38, 11.13], [8.24, 1.59, 13.33], [4.12, 3.96, 13.37], [5.5, 1.59, 13.37], [6.87, 3.97, 13.37], [5.51, 3.18, 15.67], [9.61, 0.78, 15.64], [8.25, 3.18, 15.64], [6.86, 0.8, 15.64], [5.46, 0.03, 17.79], [6.87, 2.38, 17.83], [5.51, 4.75, 17.82], [-1.37, 2.38, 17.83], [5.5, 6.34, 6.72], [1.39, 8.71, 6.69], [2.75, 6.37, 6.68], [4.1, 8.71, 6.69], [2.75, 7.93, 8.81], [6.87, 5.55, 8.88], [5.5, 7.93, 8.88], [4.12, 5.55, 8.89], [5.5, 9.52, 11.13], [4.12, 7.14, 11.13], [2.75, 9.52, 11.13], [6.87, 7.14, 11.13], [5.5, 6.35, 13.32], [1.37, 8.72, 13.37], [2.75, 6.34, 13.37], [4.12, 8.73, 13.37], [2.73, 7.94, 15.67], [6.88, 5.55, 15.62], [5.49, 7.92, 15.6], [4.12, 5.55, 15.62], [2.75, 4.76, 17.75], [4.14, 7.12, 17.81], [2.75, 9.51, 17.83], [-4.11, 7.13, 17.83], [3.51, 2.5, 29.16], [2.73, 4.77, 27.84], [1.16, 2.96, 26.53], [3.52, 2.49, 23.96], [2.73, 4.77, 22.84], [5.05, 4.35, 21.41], [3.59, 2.49, 20.32], [0.37, 5.22, 29.16], [-0.41, 7.49, 27.84], [-1.98, 5.68, 26.53], [0.36, 5.22, 23.96], [-0.44, 7.45, 22.72], [1.94, 6.99, 21.42], [0.34, 5.17, 20.33], [-0.41, 1.14, 29.16], [-1.2, 3.41, 27.84], [8.23, 1.6, 26.53], [-0.36, 1.14, 23.87], [-1.2, 3.42, 22.78], [1.21, 2.97, 21.42], [-0.44, 1.36, 20.19], [-2.77, 7.94, 29.16], [1.94, 0.69, 27.84], [5.87, 8.4, 26.53], [-2.76, 7.94, 23.87], [1.99, 0.67, 22.73], [4.35, 0.2, 21.32], [-2.75, 7.94, 20.04], [7.44, 3.86, 29.16], [6.65, 6.13, 27.84], [5.08, 4.32, 26.53], [7.42, 3.9, 23.87], [6.65, 6.17, 22.72], [-2.03, 5.65, 21.32], [7.27, 3.73, 20.18], [1.16, 9.3, 29.16], [5.87, 2.05, 27.84], [4.3, 0.24, 26.53], [1.13, 9.26, 23.87], [5.86, 2.04, 22.79], [8.23, 1.6, 21.45], [1.38, 9.22, 20.19], [4.3, 6.58, 29.16], [3.51, 8.85, 27.84], [1.94, 7.04, 26.53], [4.31, 6.59, 23.96], [3.53, 8.84, 22.79], [5.88, 8.45, 21.32], [4.27, 6.65, 20.33]], "relaxed_positions_A": [[2.75, 1.58, 6.72], [-1.36, 3.95, 6.69], [0.0, 1.61, 6.68], [1.36, 3.95, 6.69], [-0.0, 3.17, 8.81], [4.12, 0.79, 8.88], [2.75, 3.17, 8.88], [1.37, 0.79, 8.89], [2.75, 4.76, 11.13], [1.37, 2.38, 11.13], [0.0, 4.76, 11.13], [4.12, 2.38, 11.13], [2.75, 1.58, 13.33], [-1.37, 3.96, 13.37], [0.0, 1.59, 13.38], [1.37, 3.97, 13.38], [-0.0, 3.16, 15.69], [4.13, 0.8, 15.59], [2.75, 3.19, 15.62], [1.37, 0.78, 15.62], [5.49, 9.47, 17.79], [1.35, 2.37, 17.81], [0.01, 4.8, 17.83], [4.08, 2.36, 17.82], [0.0, 6.34, 6.72], [-4.1, 8.71, 6.69], [-2.75, 6.37, 6.68], [-1.39, 8.71, 6.69], [-2.75, 7.93, 8.81], [1.37, 5.55, 8.88], [0.0, 7.93, 8.88], [-1.37, 5.55, 8.89], [0.0, 9.52, 11.13], [-1.37, 7.14, 11.13], [-2.75, 9.52, 11.13], [1.37, 7.14, 11.13], [0.0, 6.35, 13.33], [-4.12, 8.73, 13.37], [-2.75, 6.34, 13.37], [-1.37, 8.72, 13.37], [-2.75, 7.93, 15.67], [1.39, 5.55, 15.62], [-0.0, 7.94, 15.62], [-1.36, 5.54, 15.59], [-2.7, 4.77, 17.79], [-1.38, 7.15, 17.8], [-2.76, 9.51, 17.8], [1.38, 7.16, 17.81], [8.24, 1.58, 6.72], [4.14, 3.95, 6.69], [5.5, 1.61, 6.68], [6.85, 3.95, 6.69], [5.49, 3.17, 8.81], [9.62, 0.79, 8.88], [8.24, 3.17, 8.88], [6.87, 0.79, 8.89], [8.24, 4.76, 11.13], [6.87, 2.38, 11.13], [5.5, 4.76, 11.13], [-1.37, 2.38, 11.13], [8.25, 1.58, 13.33], [4.12, 3.96, 13.37], [5.5, 1.59, 13.37], [6.87, 3.96, 13.38], [5.51, 3.17, 15.69], [9.62, 0.78, 15.63], [8.26, 3.18, 15.62], [6.86, 0.8, 15.62], [5.47, 0.03, 17.79], [6.87, 2.38, 17.83], [5.52, 4.74, 17.82], [-1.37, 2.38, 17.83], [5.5, 6.34, 6.72], [1.39, 8.71, 6.69], [2.75, 6.37, 6.68], [4.1, 8.71, 6.69], [2.75, 7.93, 8.81], [6.87, 5.55, 8.88], [5.5, 7.93, 8.88], [4.12, 5.55, 8.89], [5.5, 9.52, 11.13], [4.12, 7.14, 11.13], [2.75, 9.52, 11.13], [6.87, 7.14, 11.13], [5.5, 6.34, 13.33], [1.38, 8.72, 13.38], [2.76, 6.35, 13.37], [4.12, 8.72, 13.37], [2.74, 7.94, 15.7], [6.88, 5.54, 15.63], [5.48, 7.93, 15.59], [4.11, 5.54, 15.62], [2.75, 4.75, 17.75], [4.15, 7.1, 17.83], [2.75, 9.51, 17.82], [-4.1, 7.13, 17.8], [3.51, 2.51, 29.17], [2.73, 4.78, 27.85], [1.16, 2.97, 26.55], [3.54, 2.51, 23.99], [2.74, 4.78, 22.88], [5.04, 4.37, 21.44], [3.59, 2.49, 20.34], [0.37, 5.23, 29.17], [-0.41, 7.5, 27.85], [-1.98, 5.69, 26.55], [0.39, 5.23, 23.99], [-0.43, 7.46, 22.78], [1.94, 6.98, 21.44], [0.33, 5.16, 20.35], [-0.41, 1.15, 29.17], [-1.2, 3.42, 27.85], [8.22, 1.61, 26.55], [-0.35, 1.16, 23.9], [-1.18, 3.44, 22.81], [1.23, 2.98, 21.45], [-0.43, 1.38, 20.18], [-2.77, 7.95, 29.17], [1.94, 0.7, 27.85], [5.87, 8.41, 26.55], [-2.76, 7.94, 23.92], [2.0, 0.68, 22.78], [4.33, 0.21, 21.39], [-2.75, 7.94, 20.03], [7.44, 3.87, 29.17], [6.65, 6.14, 27.85], [5.08, 4.33, 26.55], [7.43, 3.9, 23.89], [6.65, 6.17, 22.77], [-2.0, 5.68, 21.39], [7.25, 3.71, 20.17], [1.16, 9.31, 29.17], [5.87, 2.06, 27.85], [4.3, 0.25, 26.55], [1.15, 9.26, 23.9], [5.86, 2.04, 22.81], [8.24, 1.6, 21.51], [1.41, 9.23, 20.18], [4.3, 6.59, 29.17], [3.51, 8.86, 27.85], [1.94, 7.05, 26.55], [4.31, 6.59, 24.0], [3.55, 8.84, 22.82], [5.89, 8.43, 21.39], [4.28, 6.66, 20.36]], "largest_force_eV_per_A": 0.023}, "run_times": ["structure search with the learned potential PET-MAD and D3 (145 atoms): 254 s on 16 vCPUs (AMD EPYC).", "r²SCAN+rVV10 relaxation of a slab in our DFT code, 5 runs (49 to 145 atoms): 17 to 363 s each on 16 vCPUs (AMD EPYC).", "r²SCAN+rVV10 single point of a slab in our DFT code, 2 runs (145 atoms): 292 to 308 s each on 60 vCPUs (Intel Xeon).", "r²SCAN+rVV10 single point of a slab in our DFT code, 3 runs (49 to 96 atoms): 33 to 165 s each on 16 vCPUs (AMD EPYC)."]}